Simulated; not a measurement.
{"formula": "Ga3AlP4", "space_group": "P-43m", "property": "infrared spectrum", "method": {"name": "r²SCAN, from the harmonic vibrations at Γ and the Born charges", "program": "dft", "known_error": "In our tests of r²SCAN on 200 measured infrared and Raman lines of 41 crystals, half of the frequencies were within 1.6% and nine in ten within 7%, soft ones worst, but no intensity was compared with a measurement."}, "notes": ["By symmetry, the optical modes are A1 + E, seen in Raman spectra alone; 4T2, seen in both Raman and infrared spectra; and 2T1, seen in neither.", "The lines are at their harmonic, transverse frequencies. Stability away from Γ wasn't calculated. Intensities are areas, averaged over directions and for a mole of the formula as it's written. A relative one has the largest as 100, and is null where symmetry forbids the line. Only the main shares of the kinetic energy are given. A line with no motion named may still stretch bonds.", "The remaining notes are on the crystal's structure and ground state.", "The gap in r²SCAN is typically 20 to 30% too narrow, by our tests."], "caution": "Some of these results are doubtful; see the notes after them.", "values": {"infrared_active_lines": 4, "strongest_line_cm-1": 353, "its_intensity_km_per_mol": 1457, "total_intensity_km_per_mol": 2902, "highest_polar_longitudinal_frequency_cm-1": 457, "lines": [{"frequency_cm-1": 107, "symmetry": "T1", "relative_intensity": null, "raman_active": false, "kinetic_energy": "Ga 81%, P 19%"}, {"frequency_cm-1": 129, "symmetry": "T2", "relative_intensity": 0, "raman_active": true, "kinetic_energy": "Ga 50%, P 28%, Al 21%"}, {"frequency_cm-1": 281, "symmetry": "T2", "relative_intensity": 6, "raman_active": true, "kinetic_energy": "Ga 66%, P 18%, Al 16%"}, {"frequency_cm-1": 352, "symmetry": "T1", "relative_intensity": null, "raman_active": false, "kinetic_energy": "P 81%, Ga 19%", "motion": "stretches Ga–P"}, {"frequency_cm-1": 353, "symmetry": "T2", "relative_intensity": 100, "raman_active": true, "kinetic_energy": "P 75%, Ga 25%", "motion": "stretches Ga–P"}, {"frequency_cm-1": 362, "symmetry": "E", "relative_intensity": null, "raman_active": true, "kinetic_energy": "P 100%", "motion": "stretches Ga–P"}, {"frequency_cm-1": 374, "symmetry": "A1", "relative_intensity": null, "raman_active": true, "kinetic_energy": "P 100%"}, {"frequency_cm-1": 434, "symmetry": "T2", "relative_intensity": 93, "raman_active": true, "kinetic_energy": "Al 55%, P 45%", "motion": "stretches Al–P"}]}, "structure": {"cell": {"a": 5.46}, "sites": [["Ga", "3c", 0, 0.5, 0.5], ["Al", "1a", 0, 0, 0], ["P", "4e", 0.25, 0.25, 0.25]], "relaxed_in": "r²SCAN", "starting_structure": "an ordered model of a disordered alloy, made by putting other elements into a structure from the Materials Project or the Crystallography Open Database and relaxing it with the learned potential PET-OMat"}, "ground_state": {"method": "r²SCAN", "program": "dft", "energy_above_hull_meV_per_atom": 3, "magnetic_order": "none"}, "notes_on_the_results": {"notes": ["The second strongest line, at 434 cm⁻¹, is 93% as strong as the strongest, so a small error could make them change places.", "The Born charges, as means over directions and each element's atoms, are 2.19 for Ga, 2.16 for Al and −2.18 for P. A flat surface's strongest phonon polariton, at which the permittivity is −1, lies at 454 cm⁻¹."]}, "run_times": {"this_property": ["r²SCAN DFPT Γ-point phonons, permittivity and Born charges with their ground state (8 atoms, 5×5×5 k-mesh, 5×5×5 k-mesh for the density and further k-points of its own for the field's response): 19 s on 16 vCPUs (AMD EPYC)."]}}